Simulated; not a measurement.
{"formula": "Mg5(BO3)3F", "space_group": "Pnma", "property": "point defect", "of": {"defect": "interstitial O"}, "method": {"name": "r²SCAN supercell at one k-point, searched from several starting structures in PBEsol, corrected for its size, and set against HSE06's band edges", "program": "VASP 6.6.1, with our DFT code for the band edges and the permittivity, and pydefect 0.10.1 for the correction", "known_error": "This sort of defect wasn't checked systematically, but donors' levels deeper than 0.1 eV were 0.4 eV from measured ones on average, and anion vacancies' 0.6 eV; formation energies were 0.5 eV off for Schottky and Frenkel pairs, nearly all in halides, and a like calculation of neutral oxygen vacancies was 0.8 eV off."}, "notes": ["Charges from +2 to −2 were calculated, in a supercell of 144 atoms whose images lie 9.1 Å apart. There, at one mean-value k-point, away from Γ, VASP relaxed 22 defect structures with PBEsol, and then, with r²SCAN, the best at each charge that the defect held. A relaxation stops, often at its first step in the second functional, once it is predicted to gain under 4 meV more in the first or 8 meV in the second, and that gain is counted. One that runs out of steps may have up to 50 meV left. The size correction (after Kumagai and Oba) uses a static permittivity of 6.5 to 7.2 by axis.", "Each charge's spin was chosen at a k-point that splits degenerate levels, and in PBEsol unless another came close there, so a higher one may be the true one. Only its likeliest places were calculated, so a lower one may have been missed. Only the nearest neighbours are listed, so longer bonds may be left out.", "The remaining notes are on the crystal's structure and ground state.", "The gap in r²SCAN is typically 20 to 30% too narrow, by our tests."], "caution": "Some of these results are doubtful; see the notes after them.", "structure": {"cell": {"a": 10.046, "b": 14.822, "c": 4.528}, "sites": [["Mg", "4c", 0.0808, 0.25, 0.0027], ["Mg", "8d", 0.1312, 0.0571, 0.4996], ["Mg", "8d", 0.1515, 0.6487, 0.4891], ["B", "4c", 0.2223, 0.25, 0.4538], ["B", "8d", 0.0743, 0.576, 0.0354], ["O", "4c", 0.2537, 0.25, 0.7486], ["O", "8d", 0.0079, 0.1352, 0.8112], ["O", "8d", 0.0542, 0.5546, 0.7431], ["O", "8d", 0.1845, 0.5455, 0.194], ["O", "8d", 0.2007, 0.171, 0.2975], ["F", "4c", 0.4427, 0.25, 0.1849]], "relaxed_in": "r²SCAN", "starting_structure": "a calculated one from the Materials Project"}, "values": {"stable_charges": null, "transition_levels": null, "formation_energy_with_fermi_level_at_valence_band_top_eV": null, "formation_energy_with_fermi_level_in_mid_gap_eV": null}, "ground_state": {"method": "r²SCAN", "program": "our DFT code", "energy_above_hull_meV_per_atom": 0, "magnetic_order": "none"}, "notes_on_the_results": {"notes": ["The band edges are HSE06's, by our DFT code, 7.3 eV apart. Aligned by the mean electrostatic potential, HSE06's valence-band top lies 0.90 eV below r²SCAN's, and its conduction-band bottom 0.21 eV above r²SCAN's, whose gap is 6.15 eV with the supercell's settings. Unless it is said below, a deep level stays put while those edges move, so its depth changes by that edge's shift.", "The defect's levels aren't settled, since at a charge of −1 a run didn't finish or didn't settle.", "The study goes on without counting those runs of the defect, so none of the numbers below is settled. As the Fermi level rises through the gap, the defect's charge goes from +1 to 0, then −2. (+1/0) lies 1.00 eV above the valence-band top and 6.27 eV below the conduction-band bottom. (0/−2) lies 3.31 eV above the valence-band top and 3.96 eV below the conduction-band bottom. It takes more than one electron at once (negative U), and there the charge −1 lies 0.37 eV higher.", "At a charge of −2, it has 2 B at 1.49 to 1.60 Å and 2 Mg at 2.02 Å, and one F atom has moved 1.1 Å away from it. At a charge of 0, it has 1 O at 1.47 Å. At a charge of +1, with one unpaired electron and 74% of the atoms' spin on two O, it has 1 O at 1.37 Å.", "Formation energy, not settled: 2.44 eV with the Fermi level in mid-gap (2.09 eV at the valence-band top and −4.83 eV at the conduction-band bottom), under the conditions of growth that favour the defect most, with a chemical potential, counted from the element at 0 K, of −1.10 eV for O, in equilibrium with O₂ gas at 1000 K and 1 bar. Under the conditions that favour it least, it costs 3.48 eV more. Where the energy is below zero, the defect would form until it had moved the Fermi level.", "At a charge of −1 the defect can capture a hole from the valence-band top, which frees 3.68 eV. Its luminescence isn't settled, since its levels aren't, so these numbers are only for information. The atoms then rearrange, by 26.6 amu^½ Å in mass-weighted distance, and give 3.06 eV to phonons, so the emission peaks at 0.62 eV. Of that relaxation, 0.30 eV is the correction for the cell's size, mostly for the ions' polarisation beyond it. The motion and its forces are only those within the cell. An atom moves by 1.5 Å or more, so that distance is too long if a like site lies nearer. By the forces that set off that motion, the phonons' mean energy is 26 meV, and so the Huang–Rhys factor is 116. That makes the band 0.67 eV wide at half its height in the cold, and 0.98 eV at 300 K. The two states' parabolas cross 0.03 eV up, which is the classical barrier to capture without light. Any error in HSE06's gap passes into these energies. This capture is at the level (0/−1), 3.68 eV above the valence-band top and 3.59 eV below the conduction-band bottom. That isn't among the levels above, since the state at a charge of −1 misses being stable by 0.37 eV where it comes nearest. In that state, with one unpaired electron and 88% of the atoms' spin on two O, it has 2 B at 1.49 to 1.59 Å and 1 Mg at 1.94 Å, and one F atom has moved 0.7 Å away from it.", "At a charge of −1 at least one starting structure didn't settle, or rearranged the whole cell, and is left out."]}, "run_times": {"this_property": ["Our DFT code, r²SCAN single point (72 atoms, 16 k-points): 11 s on 16 vCPUs (AMD EPYC).", "Our DFT code, HSE06 single point with band energies (72 atoms, 8 k-points, bands at 1 k-point): 3.1 min on 32 vCPUs (AMD EPYC).", "Our DFT code, r²SCAN single point with band energies (72 atoms, 32 k-points, bands at 4 k-points): 20 s on 16 vCPUs (AMD EPYC).", "Our DFT code, r²SCAN DFPT Γ-point phonons, permittivity and Born charges with their ground state (72 atoms, 16 k-points, further k-points of its own for the field's response): 5.1 min on 16 vCPUs (AMD EPYC).", "pydefect, finite-size charge corrections, 18 runs: 2 to 4 s each on 4 vCPUs, summing to 56 s.", "Its runs, timed or not, include those on the perfect crystal, and any on an element, but not those behind its hull of competing phases."]}}